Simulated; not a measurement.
{"material": "amorphous SiO₂/largely crystalline HfO₂ with an oxide layer of 50% Ba and 50% In, at 3.6×10¹⁴ cations/cm²", "family": "thinner and thicker dipole layers between amorphous silica and largely crystalline hafnia", "design": {"dopant": "Ba", "codopant": "In", "share": 50, "cations": 4}, "added_cations_1e14_per_cm2": {"Ba": 1.81, "In": 1.81}, "method": "Learned potentials made this structure. NEP89 quenched the two films, and PET-MAD relaxed them, and then, with every mass set to 25 u, melted the middle of the stack at 5000 K, held it at 3200 K for 4.5 ps, cooled it to 1400 K in 9 ps and then to 100 K, and relaxed it. r²SCAN at 500 eV (PAW, Γ point, dipole correction) then relaxed it for up to 12 steps, towards 0.12 eV/Å. Atoms tagged 0 stayed where the potentials put them, and those tagged 2 moved as one body. The undoped stacks' and crystalline oxides' values were calculated beforehand in the DFT code, with the same PAW files. A threshold shift is the vacuum step of a blank, which is the same stack with a layer of HfO₂, less this stack's. The blank's layer has as many cations as this one. What HSE06 adds to the blank is taken from a blank with eight. No cell was tested for whether bonds still join the silica to the hafnia.", "check_against_measurements": "At this dose the method failed its check. With La, Al and Y, mean shifts from the blank were 0.165 V off, where predicting no shift gives 0.166, though the three came out in the measured order. From the stack with no layer, which wasn't the check's zero, they were 0.05 V off. The measured values were interpolated or scaled from other doses, and the other elements and quantities are unchecked at this one. No measured shift was compared for Ba. No measured shift was compared for In.", "limits": "There is no silicon channel, gate metal or fixed charge, and the layer was put at the interface by hand. The potentials have no explicit long-range electrostatics. PET-MAD's energies favour large dipoles more than r²SCAN's do, so it probably exaggerates differences between layers. The slab's free faces can set its gap. The melt's height is fixed by an assumed volume for each oxide, which the added thickness mostly repeats.", "note": "This is one small glass. Its step scatters from glass to glass by 0.6 to 1.2 V, depending on the layer, so only the mean of many is a prediction. A state's shares are as the DFT code divides it among the atoms, and another division would give other shares.", "zero_of_the_shifts": "The blank only adds HfO₂ to HfO₂, which should shift nothing, yet its vacuum step lies 0.21 ± 0.05 V from that of the stack with no layer, for an unknown cause. So the zero of these shifts is unsure by about that much, and those from the blank were mostly more negative than the measured ones.", "threshold_shift_of_all_cells_V": {"mean": -0.468, "standard_error": 0.082, "cells": 128, "mean_from_the_stack_with_no_layer": -0.255}, "r2SCAN": {"vacuum_step_hafnia_less_silica_eV": -2.722, "slab_gap_eV": 2.74, "highest_filled_state_shares": {"Si": 0.04, "O": 0.95, "Hf": 0.0, "Ba": 0.01, "In": 0.0}, "lowest_empty_state_shares": {"Si": 0.02, "O": 0.51, "Hf": 0.05, "Ba": 0.01, "In": 0.4}, "threshold_shift_V": 1.029, "largest_force_left_eV_per_angstrom": 0.114, "dopants": {"Ba": {"effective_coordination_number": 5.38, "oxygen_bond_angstrom": 2.779, "share_of_its_oxygens_on_Si": 0.46, "share_of_its_oxygens_on_Hf": 0.62}, "In": {"effective_coordination_number": 4.28, "oxygen_bond_angstrom": 2.168, "share_of_its_oxygens_on_Si": 0.5, "share_of_its_oxygens_on_Hf": 0.75}}, "Si_O_Si_bridges": 44, "oxygens_on_one_Si": 9, "O_O_bonds": 0}, "structure_from_the_learned_potentials": {"cell_angstrom": [10.5, 10.5, 28.0], "elements": "Si Si O O O Si O Si Si O O Si O O Si O O O O O O Si O O Si Si Si Si O O O Si O O O O Si O Si O O O O O Si O O O Si O O Si O Si O O Si O O O Si O Si O O O O O Si O Si O Hf O Hf O O O O O O O O O Hf Hf Hf Hf O O O O O O O Hf Hf Hf O O O O O Hf Hf O O O O Hf O Hf O O O Hf O Hf Hf O Hf O O Hf O O O O Hf Hf Hf O Hf O O O O O Hf O Hf O O O Ba O In Ba O In O O O", "tags": "110100111011100001001011010000100110001000000011011111000101111100111011111111111121212121222112112221222221222212122122121212212121112121111222111111111", "positions_angstrom": [[9.543, 6.426, 11.808], [5.789, 7.579, 9.557], [6.332, 1.3, 5.223], [3.752, 4.376, 11.24], [5.314, 8.679, 8.431], [4.929, 1.329, 6.077], [5.026, 2.041, 11.155], [7.926, 4.137, 10.572], [9.948, 0.244, 12.049], [9.841, 3.925, 6.95], [6.389, 4.227, 11.041], [6.183, 2.975, 14.419], [2.656, 1.71, 9.954], [1.359, 10.039, 5.47], [8.41, 9.022, 7.417], [3.289, 8.158, 5.65], [5.456, 6.79, 6.446], [8.583, 5.545, 10.903], [3.045, 9.826, 7.663], [9.927, 9.384, 6.988], [4.535, 6.683, 10.041], [8.284, 3.799, 7.412], [0.304, 1.051, 10.935], [5.593, 0.434, 18.155], [10.483, 0.13, 6.115], [0.498, 9.002, 14.352], [7.74, 1.018, 5.998], [6.879, 6.454, 7.141], [4.402, 2.863, 6.157], [0.426, 1.409, 6.985], [9.546, 1.293, 13.228], [3.821, 6.833, 6.429], [3.861, 0.31, 5.387], [5.111, 3.673, 13.312], [10.276, 3.673, 13.646], [8.003, 7.577, 6.812], [0.567, 2.962, 7.376], [3.082, 6.84, 7.908], [1.198, 2.28, 10.317], [7.867, 2.301, 6.984], [8.279, 9.181, 9.009], [9.19, 0.723, 5.244], [6.716, 6.516, 8.76], [3.444, 5.372, 5.803], [4.472, 10.071, 8.436], [1.948, 3.514, 6.802], [5.657, 1.597, 14.942], [4.332, 10.324, 10.02], [2.856, 9.693, 6.033], [9.048, 6.42, 13.369], [8.728, 3.026, 11.446], [3.446, 5.835, 9.137], [6.709, 8.218, 10.761], [9.067, 2.832, 13.027], [8.104, 3.951, 9.004], [0.556, 2.949, 8.995], [3.469, 4.04, 6.752], [0.366, 9.678, 12.867], [7.447, 10.14, 6.779], [9.563, 9.139, 15.135], [5.052, 3.566, 11.636], [3.162, 0.655, 12.389], [2.15, 4.908, 11.557], [1.396, 3.417, 11.478], [3.98, 4.497, 8.258], [5.157, 0.792, 7.611], [2.129, 5.663, 10.073], [8.566, 10.16, 11.43], [3.751, 1.013, 10.97], [7.414, 4.981, 6.716], [8.224, 8.824, 10.573], [9.434, 7.854, 11.063], [7.349, 6.803, 18.654], [0.543, 5.804, 12.016], [7.392, 1.36, 18.548], [6.18, 4.317, 15.434], [9.33, 2.396, 18.984], [9.343, 5.173, 15.632], [2.498, 5.635, 18.719], [1.783, 4.727, 15.57], [0.195, 4.878, 18.108], [4.127, 5.458, 16.746], [2.315, 9.658, 22.768], [5.795, 8.054, 19.095], [2.312, 2.974, 21.243], [2.293, 4.16, 17.372], [5.812, 8.223, 21.248], [9.295, 8.876, 17.073], [4.063, 6.82, 20.762], [5.837, 2.82, 19.129], [9.314, 9.654, 22.773], [7.562, 9.342, 20.956], [2.312, 1.598, 22.715], [9.273, 7.707, 19.01], [0.982, 7.478, 14.295], [4.065, 0.309, 22.34], [0.502, 5.539, 14.19], [9.293, 3.828, 17.107], [2.313, 6.848, 22.718], [0.563, 9.341, 20.952], [0.566, 6.821, 20.761], [7.69, 7.55, 16.753], [0.563, 4.092, 20.95], [5.813, 2.975, 21.243], [7.564, 0.307, 22.341], [2.311, 4.406, 22.769], [7.561, 6.822, 20.762], [3.809, 8.3, 16.939], [4.062, 1.57, 20.759], [7.563, 5.558, 22.341], [0.565, 1.57, 20.757], [9.313, 2.974, 21.242], [1.608, 9.838, 15.267], [5.814, 4.403, 22.772], [7.512, 2.665, 17.059], [4.063, 5.558, 22.343], [7.564, 1.57, 20.758], [4.102, 1.568, 18.658], [0.564, 5.557, 22.34], [9.314, 6.845, 22.715], [0.669, 1.472, 18.578], [4.063, 4.092, 20.954], [2.288, 8.117, 19.091], [9.313, 8.224, 21.247], [0.614, 7.721, 17.039], [4.066, 9.344, 20.951], [9.313, 1.594, 22.711], [7.824, 4.994, 17.919], [2.314, 8.224, 21.245], [2.051, 9.211, 17.158], [0.564, 0.309, 22.339], [8.058, 10.321, 17.536], [4.082, 6.952, 18.439], [0.618, 2.614, 16.937], [5.812, 9.652, 22.777], [4.024, 2.968, 17.208], [9.314, 4.404, 22.77], [2.246, 2.774, 19.124], [5.826, 4.111, 17.46], [7.684, 3.082, 13.821], [0.699, 6.673, 18.723], [5.814, 1.592, 22.71], [7.564, 4.092, 20.953], [5.81, 6.843, 22.718], [5.832, 9.649, 15.78], [2.517, 5.258, 13.203], [4.203, 5.556, 14.566], [1.962, 1.872, 14.075], [0.21, 10.139, 17.95], [7.61, 6.181, 14.939], [2.584, 0.46, 18.002], [5.618, 5.605, 18.763], [5.751, 6.931, 14.481]]}, "structure_after_r2SCAN": {"cell_angstrom": [10.5, 10.5, 28.0], "elements": "Si Si O O O Si O Si Si O O Si O O Si O O O O O O Si O O Si Si Si Si O O O Si O O O O Si O Si O O O O O Si O O O Si O O Si O Si O O Si O O O Si O Si O O O O O Si O Si O Hf O Hf O O O O O O O O O Hf Hf Hf Hf O O O O O O O Hf Hf Hf O O O O O Hf Hf O O O O Hf O Hf O O O Hf O Hf Hf O Hf O O Hf O O O O Hf Hf Hf O Hf O O O O O Hf O Hf O O O Ba O In Ba O In O O O", "tags": "110100111011100001001011010000100110001000000011011111000101111100111011111111111121212121222112112221222221222212122122121212212121112121111222111111111", "positions_angstrom": [[9.469, 6.481, 11.732], [5.772, 7.57, 9.55], [6.332, 1.3, 5.223], [3.666, 4.391, 11.185], [5.314, 8.679, 8.431], [4.929, 1.329, 6.077], [4.998, 2.076, 11.115], [7.852, 4.204, 10.542], [9.842, 0.312, 12.017], [9.841, 3.925, 6.95], [6.307, 4.298, 10.975], [6.042, 3.076, 14.376], [2.621, 1.721, 9.959], [1.359, 10.039, 5.47], [8.41, 9.022, 7.417], [3.289, 8.158, 5.65], [5.456, 6.79, 6.446], [8.489, 5.629, 10.834], [3.045, 9.826, 7.663], [9.927, 9.384, 6.988], [4.521, 6.673, 10.044], [8.284, 3.799, 7.412], [0.223, 1.11, 10.927], [5.386, 0.57, 18.045], [10.483, 0.13, 6.115], [0.371, 9.08, 14.281], [7.74, 1.018, 5.998], [6.879, 6.454, 7.141], [4.402, 2.863, 6.157], [0.426, 1.409, 6.985], [9.429, 1.348, 13.205], [3.821, 6.833, 6.429], [3.861, 0.31, 5.387], [5.025, 3.749, 13.229], [10.15, 3.732, 13.656], [8.003, 7.577, 6.812], [0.567, 2.962, 7.376], [3.082, 6.84, 7.908], [1.168, 2.296, 10.317], [7.867, 2.301, 6.984], [8.279, 9.181, 9.009], [9.19, 0.723, 5.244], [6.716, 6.516, 8.76], [3.444, 5.372, 5.803], [4.472, 10.071, 8.436], [1.948, 3.514, 6.802], [5.466, 1.732, 14.937], [4.312, 10.339, 10.019], [2.856, 9.693, 6.033], [8.952, 6.481, 13.287], [8.627, 3.114, 11.462], [3.432, 5.833, 9.13], [6.674, 8.228, 10.765], [8.948, 2.89, 13.03], [8.104, 3.951, 9.004], [0.556, 2.949, 8.995], [3.469, 4.04, 6.752], [0.28, 9.753, 12.803], [7.447, 10.14, 6.779], [9.412, 9.212, 15.029], [4.985, 3.61, 11.566], [3.128, 0.731, 12.381], [2.069, 4.939, 11.504], [1.33, 3.436, 11.482], [3.98, 4.497, 8.258], [5.157, 0.792, 7.611], [2.078, 5.696, 10.032], [8.457, 10.215, 11.42], [3.731, 1.034, 10.956], [7.414, 4.981, 6.716], [8.171, 8.862, 10.562], [9.407, 7.929, 11.045], [7.144, 6.939, 18.544], [0.449, 5.826, 11.94], [7.182, 1.49, 18.421], [6.014, 4.448, 15.349], [9.114, 2.528, 18.889], [9.177, 5.322, 15.562], [2.29, 5.778, 18.601], [1.619, 4.835, 15.493], [-0.006, 5.004, 18.018], [3.958, 5.605, 16.648], [2.086, 9.778, 22.656], [5.583, 8.183, 18.994], [2.083, 3.094, 21.13], [2.084, 4.282, 17.29], [5.583, 8.343, 21.136], [9.099, 9.018, 16.966], [3.834, 6.94, 20.65], [5.62, 2.952, 19.022], [9.085, 9.774, 22.661], [7.333, 9.462, 20.843], [2.083, 1.718, 22.603], [9.059, 7.856, 18.911], [0.87, 7.563, 14.228], [3.836, 0.429, 22.228], [0.378, 5.629, 14.105], [9.095, 3.96, 17.002], [2.084, 6.969, 22.606], [0.334, 9.462, 20.84], [0.337, 6.941, 20.649], [7.491, 7.693, 16.653], [0.334, 4.212, 20.838], [5.584, 3.095, 21.131], [7.335, 0.428, 22.229], [2.082, 4.527, 22.657], [7.332, 6.942, 20.65], [3.621, 8.446, 16.844], [3.833, 1.691, 20.647], [7.334, 5.678, 22.229], [0.336, 1.69, 20.645], [9.084, 3.094, 21.13], [1.444, 9.947, 15.199], [5.585, 4.523, 22.66], [7.313, 2.801, 16.956], [3.834, 5.678, 22.231], [7.335, 1.69, 20.646], [3.897, 1.693, 18.54], [0.335, 5.678, 22.228], [9.084, 6.965, 22.603], [0.453, 1.6, 18.468], [3.834, 4.212, 20.842], [2.073, 8.244, 18.989], [9.084, 8.344, 21.134], [0.41, 7.854, 16.945], [3.837, 9.464, 20.839], [9.084, 1.714, 22.599], [7.631, 5.128, 17.833], [2.085, 8.345, 21.133], [1.86, 9.337, 17.085], [0.335, 0.429, 22.226], [7.864, 10.478, 17.386], [3.884, 7.08, 18.319], [0.406, 2.74, 16.837], [5.583, 9.772, 22.665], [3.817, 3.106, 17.11], [9.085, 4.525, 22.658], [2.027, 2.904, 19.024], [5.63, 4.251, 17.366], [7.572, 3.112, 13.846], [0.484, 6.801, 18.613], [5.585, 1.712, 22.598], [7.335, 4.212, 20.84], [5.581, 6.964, 22.606], [5.661, 9.752, 15.603], [2.414, 5.321, 13.14], [4.075, 5.679, 14.469], [1.842, 1.961, 14.004], [0.006, 10.267, 17.852], [7.47, 6.319, 14.821], [2.367, 0.601, 17.905], [5.422, 5.74, 18.67], [5.618, 7.041, 14.353]]}, "run_times": ["melt and quench of 2 cells with the learned potential PET-MAD, 64 runs (153 atoms): 2,117 to 4,718 s each on 4 vCPUs (AMD EPYC, Intel Xeon).", "r²SCAN relaxation, 128 runs (153 atoms): 93 to 873 s each on 16 vCPUs (AMD EPYC, Intel Xeon).", "HSE06 single point, 4 runs (153 atoms): 339 to 853 s each on 16 vCPUs (AMD EPYC, Intel Xeon)."]}